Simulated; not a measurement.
{"formula": "Sc2Mg2AuHgZn2", "space_group": "P-4m2", "property": "orbital make-up of the electronic states", "method": {"name": "r²SCAN, with Löwdin's projections of the states", "program": "our DFT code", "known_error": "In our tests on 61 crystals, our DFT code and VASP agreed within 0.05 eV on a centre and 1 point on a share nine times in ten, but another choice of orbitals often changes a share by 10 to 60% of itself, and typically moves a centre by 0.1 eV, or by 0.3 for an early metal's d and 0.7 for a metal's p."}, "notes": ["Our DFT code projects the states on free atoms' orbitals, made orthogonal by Löwdin's method, and our own script averages over energy, so counts and shares are approximate.", "A shell's centre is the mean energy of the middle 80% of its filled states, over all its element's atoms, and its marks are the means around their 10% and 90% points. Its count includes its share of the bonds, so a formally empty shell has one too.", "In our tests against measurement (in arXiv:1505.05245 and arXiv:2007.11150), r²SCAN put the d states of Zn and Cd 1.6 to 3.2 eV too high.", "Energies are from the Fermi level, and states are counted down to −12 eV, or −17 for Sc 3d, Hg 5d and Zn 3d. A shell may have gaps between its marks, so its centre is a mean and needn't be a level. Weight in a distant band can pull a mark far out, and the centre too.", "Densities of states are of both spins, and are converged to about 5%, except beside narrow peaks and in dips. Those at the Fermi level are averaged over about 0.1 eV, so beside a steep edge they take in its tail.", "The d shell of Sc is wide enough to take in part of the neighbours' states, so its weight in the filled states and at the Fermi level can be too high.", "These states are calculated without spin–orbit coupling, which would split Au 5d and Hg 5d."], "caution": "Some of these results are doubtful; see the notes after them.", "structure": {"cell": {"a": 4.711, "c": 6.64}, "sites": [["Sc", "2g", 0, 0.5, 0.2428], ["Mg", "2g", 0, 0.5, 0.7565], ["Au", "1a", 0, 0, 0], ["Hg", "1c", 0.5, 0.5, 0.5], ["Zn", "1b", 0.5, 0.5, 0], ["Zn", "1d", 0, 0, 0.5]], "relaxed_in": "r²SCAN", "starting_structure": "a calculated one from the Open Quantum Materials Database"}, "values": {"filled_shells": {"Sc 3d": {"electrons_per_atom": 2.4, "centre_eV": -1.82, "lower_mark_eV": -5.7, "upper_mark_eV": -0.3}, "Au 5d": {"electrons_per_atom": 9.7, "centre_eV": -5.17, "lower_mark_eV": -5.6, "upper_mark_eV": -4.3}, "Hg 5d": {"electrons_per_atom": 9.9, "centre_eV": -8.09, "lower_mark_eV": -8.2, "upper_mark_eV": -7.6}, "Zn 3d": {"electrons_per_atom": 10.0, "centre_eV": -7.48, "lower_mark_eV": -7.6, "upper_mark_eV": -7.3}}, "states_at_the_fermi_level_per_eV_per_atom": 0.29, "mean_states_per_eV_per_atom_in_ranges_from_the_fermi_level": {"−1.5 to 0 eV": 0.49, "−0.3 to 0 eV": 0.38, "0 to 0.3 eV": 0.27, "0 to 1.5 eV": 0.37}, "shares_at_the_fermi_level_percent": {"Sc 3d": 50, "Au 5d": 2, "Hg 5d": 1, "the rest": 46}, "states_at_the_fermi_level_per_eV_per_atom_of_its_element": {"Sc 3d": 0.59, "Au 5d": 0.052, "Hg 5d": 0.016, "Zn 3d": 0.006}}, "ground_state": {"method": "r²SCAN", "program": "our DFT code", "energy_above_hull_meV_per_atom": 5, "magnetic_order": "none"}, "notes_on_the_results": {"notes": ["Within 1.5 eV of the Fermi level the density of states, per eV and atom and averaged over about 0.1 eV, is highest (0.84) at the upper end of that range. Within 1.5 eV of the Fermi level it is lowest (0.26) at +0.95 eV.", "The rest of the states lies in shells that aren't named, such as most elements' outer s, or in no orbital, as between the atoms. At the Fermi level it is so large that the named shells are a poor description. Most metals' empty p shells aren't projected on, so their neighbours' counts and shares take in part of that weight."]}, "run_times": {"this_property": ["Our DFT code, r²SCAN single point with density of states (8 atoms, 384 k-points, 1,960-point k-mesh for the density of states): 50 s on 16 vCPUs (Intel Xeon)."]}}